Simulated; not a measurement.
{"formula": "NpTi2O6", "space_group": "C2/m", "property": "band gap", "method": {"name": "HSE06, without phonons or spin–orbit coupling", "program": "dft", "known_error": "We have no test on such magnets, and in our tests on four magnetic dioxides of actinides HSE06 missed the measured gap by 0.3 eV on average."}, "notes": ["Whether the gap is direct is judged in the zone of the magnetic cell, which is 4 times as large as the crystal's primitive cell and folds its bands.", "Spin–orbit coupling, which is left out, splits a partly filled f shell, and may change this gap markedly.", "The remaining notes are on the crystal's structure and ground state.", "A partly filled 5f shell has several states in r²SCAN, and a calculation can end in one that is up to 0.1 eV per atom above the lowest, with another gap and another ranking of the magnetic orders.", "The ground state's moments on neptunium are the spins alone, without the orbital moments that spin–orbit coupling brings. The real moments on neptunium, and their order, may be quite different, or they may vanish.", "r²SCAN puts the filled 5f levels of neptunium too high and the empty ones too low, so the real gap may be much wider than r²SCAN's, as it was by 1.5 to 2 eV in our tests of three dioxides.", "r²SCAN can choose the wrong magnetic order, or give one to a crystal that really has none."], "caution": "The crystal's structure or ground state is in some doubt; see the notes after the results.", "values": {"band_gap_eV": 3.43, "gap_type": "indirect, but nearly direct", "least_direct_gap_eV": 3.45, "band_gap_with_spin_orbit_eV": null}, "structure": {"cell": {"a": 9.836, "b": 3.754, "c": 6.896, "beta": 118.96}, "sites": [["Np", "2a", 0, 0, 0], ["Ti", "4i", 0.1774, 0, 0.6118], ["O", "4i", 0.0227, 0, 0.6925], ["O", "4i", 0.2783, 0, 0.4024], ["O", "4i", 0.3485, 0, 0.8978]], "relaxed_in": "r²SCAN", "starting_structure": "a calculated one, made by putting other elements into a structure from the Materials Project or the Crystallography Open Database and relaxing it with the learned potential PET-OMat"}, "ground_state": {"method": "r²SCAN", "program": "dft", "energy_above_hull_meV_per_atom": 0, "band_gap_eV": 1.37, "band_gap_with_spin_orbit_eV": 1.3, "magnetic_order": "antiferromagnetic"}, "notes_on_the_results": {"notes": ["HSE06 with spin–orbit coupling isn't set up here for magnets. The change that the coupling makes in r²SCAN would leave a gap of 3.36 eV, but what it does to this partly filled shell there needn't hold in HSE06.", "The remaining notes are on the crystal's structure and ground state.", "Learned potentials relaxed some other structures of this formula and put them higher, and DFT didn't calculate them, so one may still be lower."]}, "run_times": {"this_property": ["HSE06 single point with band energies, 2 runs (36 atoms, 18 k-points, bands at 7 k-points, spin-polarised): 31 min each on 16 vCPUs (AMD EPYC).", "PBEsol+U single point, 2 runs (36 atoms, 9 k-points, spin-polarised): 24 s to 1.8 min each on 4 vCPUs.", "PBEsol+U single point (36 atoms, 9 k-points, spin-polarised): 22 s on one H100 GPU.", "PBEsol+U search for the lowest filling of the orbitals (36 atoms, 9 k-points, spin-polarised, light settings): 6.5 min on 4 vCPUs (Intel Xeon 6975P-C).", "Together these used 17 vCPU-hours and 22 s of an H100."]}}